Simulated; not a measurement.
{"formula": "Bi3InO6", "space_group": "R-3", "property": "point defect", "of": {"defect": "Sn on Bi's site"}, "method": {"name": "HSE06 supercell at one k-point, with the atoms held where r²SCAN left them after a search in PBEsol, and corrected for its size", "program": "VASP 6.6.1, with our DFT code for the band gap and the permittivities, and pydefect 0.10.1 for the correction", "known_error": "Twenty donors' levels were 0.13 eV from measured ones on average, but the eight deeper than 0.1 eV were 0.3 off and the worst 1.2."}, "notes": ["Charges from +1 to −1 were calculated, in a supercell of 60 atoms whose images lie 10.3 Å apart. There, at one mean-value k-point, away from Γ, VASP relaxed ten defect structures with PBEsol, and then, with r²SCAN, the best at each charge that the defect held. A relaxation stops, often at its first step in the second functional, once it is predicted to gain under 4 meV more in the first or 8 meV in the second, and that gain is counted. One that runs out of steps may have up to 50 meV left. The size correction (after Kumagai and Oba) uses a static permittivity of 15 to 28 by axis.", "Only the nearest neighbours are listed, so longer bonds may be left out.", "In such a compound of Bi, HSE06's gap may be too wide as well as too narrow, and the levels' depths err with it.", "The remaining notes are on the crystal's structure and ground state.", "With spin–orbit coupling a gap in r²SCAN is usually too narrow, so it needn't be nearer the real one than the gap without."], "values": {"host_band_gap_eV": 3.38, "stable_charges": [1, -1], "transition_levels": [{"charges": "+1/-1", "above_valence_band_eV": 2.2, "below_conduction_band_eV": 1.18}]}, "structure": {"cell": {"a": 10.327, "c": 10.749}, "sites": [["Bi", "18f", 0.05, 0.2571, 0.2031], ["In", "3a", 0, 0, 0], ["In", "3b", 0, 0, 0.5], ["O", "18f", 0.0202, 0.1725, 0.8715], ["O", "18f", 0.0562, 0.2017, 0.3936]], "relaxed_in": "r²SCAN", "starting_structure": "a calculated one from the Alexandria database"}, "ground_state": {"method": "r²SCAN", "program": "our DFT code", "energy_above_hull_meV_per_atom": 59, "magnetic_order": "none"}, "notes_on_the_results": {"notes": ["VASP then ran HSE06 on four of the defect's structures and on the perfect cell, with the atoms held. Those are the states that were stable in r²SCAN or might become so, and the hybrid hasn't tested any other charge. The valence-band top is the perfect cell's highest level, moved by r²SCAN's step from its k-point to the true top, and the gap of 3.4 eV is HSE06's by our DFT code. These values leave out spin–orbit coupling, which narrows the ground state's gap by 0.23 eV.", "As the Fermi level rises through the gap, the defect's charge goes from +1 to −1. (+1/−1) lies 2.20 eV above the valence-band top and 1.18 eV below the conduction-band bottom. It takes more than one electron at once (negative U), and there the charge 0 lies 0.40 eV higher.", "Counting from the valence-band top, the study from r²SCAN's energies, in the same gap, has (+1/−1) at 2.23 eV.", "At a charge of −1, it has 3 O at 2.11 to 2.25 Å, where Bi had 4 O at 2.14 to 2.42 Å (of which 1 O is now 3.05 Å away). At a charge of +1, it has 6 O at 2.06 to 2.29 Å, where Bi had 4 O at 2.14 to 2.42 Å.", "The remaining notes are on the crystal's structure and ground state.", "Without spin–orbit coupling, a wide gap in r²SCAN of an oxide of Bi is typically within about 10% of the measured edge of absorption."]}, "run_times": {"this_property": ["Our DFT code, r²SCAN single point (20 atoms, 54 k-points): 14 s on 4 vCPUs (Intel Xeon Platinum 8488C).", "Our DFT code, HSE06 single point with band energies (20 atoms, 54 k-points, bands at 3 k-points): 2.9 min on 16 vCPUs (AMD EPYC).", "Our DFT code, r²SCAN single point with band energies (20 atoms, 81 k-points, bands at 4 k-points): 11 s on 4 vCPUs (Intel Xeon 6975P-C).", "Our DFT code, r²SCAN DFPT Γ-point phonons, permittivity and Born charges with their ground state (20 atoms, 54 k-points, further k-points of its own for the field's response): 74 s on 16 vCPUs (AMD EPYC).", "pydefect, finite-size charge corrections, 14 runs: 2 to 3 s each on 4 vCPUs, summing to 31 s.", "Its runs, timed or not, include those on the perfect crystal, and the semilocal search for the defect's structures."]}}